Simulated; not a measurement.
{"formula": "Hf4GeP", "space_group": "P4/mcc", "property": "relaxed structure and formation energy", "method": {"name": "r²SCAN", "program": "dft", "known_error": "On alloys and other crystals with few anions or none in our tests, it missed measured formation enthalpies by 0.05 eV per atom and volumes by 1.5% on average. Its competing phases and elements may have used any of our builds. Put on one zero, their energies agreed within 0.13 meV per atom in nine of ten, but about one magnetic run in fifty ended in another state."}, "notes": ["A learned potential took the relaxation's first steps, and DFT finished it. No distortion of lower symmetry was looked for, except any that an order of spins or orbitals brings, so the crystal may be unstable against one.", "The values with spin–orbit coupling rest on a further run, with no atom moved. All the others leave it out.", "The hull is built from a list of measured and predicted phases of these elements, in the same method. Most of those were relaxed by a learned potential and then loosely by DFT, which in a few left the potential's cell as it was.", "In our tests the cohesive energies of 22 transition metals missed by 0.4 eV per atom on average, and a compound carries its elements' errors in proportion.", "The states at the Fermi level are averaged over about 0.1 eV.", "The formation energy is relative to hcp Hf, diamond Ge and black P (measured enthalpies usually start from red P or else from white P, which lies higher).", "Our list of phases has no other structure of this formula, so none was compared."], "values": {"formation_energy_eV_per_atom": -0.892, "energy_above_hull_meV_per_atom": 15, "cohesive_energy_eV_per_atom": 6.34, "band_gap_eV": 0.0, "states_at_fermi_level_per_eV_per_atom": 0.32, "unenhanced_sommerfeld_coefficient_mJ_per_K2_per_mol_of_atoms": 0.74, "density_g_per_cm3": 12.3, "volume_Å3_per_atom": 18.4, "magnetic_order": "none", "formation_energy_with_spin_orbit_eV_per_atom": -0.893, "band_gap_with_spin_orbit_eV": 0.0, "states_at_fermi_level_with_spin_orbit_per_eV_per_atom": 0.32, "dimensions_of_bonding": 3, "is_polar": false, "nearest_neighbours_Å": {"Ge–Ge": 2.65, "P–P": 2.65, "Hf–P": 2.73}, "neighbours": {"Hf": "2 P at 2.73 Å, 2 Ge at 2.81 Å and 11 Hf at 2.89 to 3.51 Å", "Ge": "2 Ge at 2.65 Å and 8 Hf at 2.81 Å", "P": "2 P at 2.65 Å and 8 Hf at 2.73 Å"}, "lowest_mixture_of_other_formulas": [{"formula": "Hf2Ge", "space_group": "I4/mcm", "share_of_atoms": 0.5, "formation_energy_eV_per_atom": -0.718, "structure_is_from": "the Materials Project"}, {"formula": "Hf2P", "space_group": "Pnnm", "share_of_atoms": 0.5, "formation_energy_eV_per_atom": -1.096, "structure_is_from": "the Materials Project"}], "energy_above_that_mixture_meV_per_atom": 15}, "structure": {"cell": {"a": 6.46, "c": 5.291}, "sites": [["Hf", "8m", 0.1637, 0.3473, 0], ["Ge", "2a", 0, 0, 0.25], ["P", "2c", 0.5, 0.5, 0.25]], "relaxed_in": "r²SCAN", "before_relaxation": {"source": "a calculated one from the Alexandria database", "space_group": "P4/mcc", "cell": {"a": 6.495, "c": 5.291}, "sites": [["Hf", "8m", 0.1634, 0.3471, 0], ["Ge", "2a", 0, 0, 0.25], ["P", "2c", 0.5, 0.5, 0.25]]}}, "notes_on_the_results": {"notes": ["No lower state came from starting with parallel spins."]}, "run_times": {"relaxation_and_ground_state": ["The learned potential PET-MAD, first guess at the structure, which DFT may not use (12 atoms): 12 s on 4 vCPUs (Intel Xeon).", "r²SCAN single point, 5 runs (12 atoms): from 7 s (144 k-points, light settings) to 22 s (144 k-points, spin-polarised, light settings) on 4 vCPUs (AMD EPYC), summing to 70 s.", "r²SCAN relaxation, 2 runs (12 atoms): 13 s (160 k-points, 6 steps) and 16 s (384 k-points, 4 steps) on 16 vCPUs (AMD EPYC).", "r²SCAN single point with band energies (12 atoms, 180 k-points, bands at 118 k-points): 14 s on 16 vCPUs (AMD EPYC).", "r²SCAN single point with density of states (12 atoms, 108 k-points, 864-point k-mesh for the density of states): 9 s on 16 vCPUs (Intel Xeon).", "r²SCAN+SOC single point with density of states (12 atoms, 108 k-points, 864-point k-mesh for the density of states): 40 s on 16 vCPUs (AMD EPYC).", "Together these used 30 vCPU-minutes."]}}